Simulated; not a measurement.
{"material": "amorphous SiO₂/largely crystalline HfO₂ with an oxide layer of Ca", "family": "dipole layers between amorphous silica and largely crystalline hafnia", "design": {"dopant": "Ca", "codopant": null, "share": 50}, "added_cations_1e14_per_cm2": {"Ca": 7.26}, "method": "Learned potentials made this structure. NEP89 quenched the two films, and PET-MAD relaxed them, and then, with every mass set to 25 u, melted the middle of the stack at 5000 K, held it at 3200 K for 4.5 ps, cooled it to 1400 K in 9 ps and then to 100 K, and relaxed it. r²SCAN at 500 eV (PAW, Γ point, dipole correction) then relaxed it for up to 12 steps, towards 0.12 eV/Å. Atoms tagged 0 stayed where the potentials put them, and those tagged 2 moved as one body. The undoped stacks' and crystalline oxides' values were calculated beforehand in the DFT code, with the same PAW files. A threshold shift is the vacuum step of a blank, which is the same stack with a layer of HfO₂, less this stack's.", "check_against_measurements": "This method missed its check: for six elements, differences between mean shifts were 0.32 V off, where 0.25 was allowed and predicting no change gives 0.44. That supports a large change's direction, and not its size. The other quantities are unchecked. No measured shift was compared for Ca.", "limits": "There is no silicon channel, gate metal or fixed charge, and the layer was put at the interface by hand. The potentials have no explicit long-range electrostatics. PET-MAD's energies favour large dipoles more than r²SCAN's do, so it probably exaggerates differences between layers. The slab's free faces can set its gap. The melt's height is fixed by an assumed volume for each oxide, which the added thickness mostly repeats.", "note": "This is one small glass. Its step scatters from glass to glass by 0.6 to 1.2 V, depending on the layer, so only the mean of many is a prediction. A state's shares are as the DFT code divides it among the atoms, and another division would give other shares.", "zero_of_the_shifts": "The blank only adds HfO₂ to HfO₂, which should shift nothing, yet its vacuum step lies 0.26 ± 0.05 V from that of the stack with no layer, for an unknown cause. So the zero of these shifts is unsure by about that much, and those from the blank were mostly more negative than the measured ones.", "threshold_shift_of_all_cells_V": {"mean": -0.842, "standard_error": 0.079, "cells": 128, "mean_from_the_stack_with_no_layer": -0.578}, "r2SCAN": {"vacuum_step_hafnia_less_silica_eV": -0.733, "slab_gap_eV": 4.202, "highest_filled_state_shares": {"O": 0.92, "Si": 0.0, "Hf": 0.04, "Ca": 0.04}, "lowest_empty_state_shares": {"O": 0.39, "Si": 0.0, "Hf": 0.6, "Ca": 0.0}, "threshold_shift_V": -0.183, "largest_force_left_eV_per_angstrom": 0.115, "dopants": {"Ca": {"effective_coordination_number": 4.77, "oxygen_bond_angstrom": 2.322, "share_of_its_oxygens_on_Si": 0.52, "share_of_its_oxygens_on_Hf": 0.65}}, "Si_O_Si_bridges": 40, "oxygens_on_one_Si": 16, "O_O_bonds": 0}, "structure_from_the_learned_potentials": {"cell_angstrom": [10.5, 10.5, 29.0], "elements": "O O O O O O O O O O Si O O Si O Si O Si Si Si O O Si O Si Si O O O O O O O O O Si Si Si Si O O O O Si Si Si Si O O O O O O Si O Si Si Si O Si Si O O O Si O O O O O O O O O Hf O O Hf O O O O Hf Hf O Hf Hf O O O O O O O Hf Hf Hf O O O Hf O O O O Hf O O O O O Hf Hf O O O O Hf O O O Hf Hf O O Hf Hf O O O Hf O Hf O O Hf Hf O Hf O Hf O O O O Ca O Ca O Ca O O Ca O Ca Ca Ca Ca O O", "tags": "1111110101100110011011001100011111101000000011001010110101000101010000002122121222221111211211111221122111122212122222112121221122222111112122111111111111111111", "positions_angstrom": [[0.596, 0.673, 13.766], [2.813, 7.196, 12.676], [8.572, 9.537, 10.341], [2.164, 5.296, 10.64], [0.754, 8.755, 14.614], [1.224, 2.383, 18.061], [4.453, 9.65, 6.864], [6.068, 0.367, 15.953], [8.537, 1.467, 6.416], [8.661, 6.888, 10.694], [3.226, 5.963, 11.74], [7.376, 3.233, 5.102], [0.946, 4.693, 7.104], [4.698, 3.699, 13.435], [5.678, 0.38, 10.776], [6.876, 3.673, 9.026], [5.668, 2.308, 6.628], [5.015, 1.017, 12.144], [1.217, 3.965, 10.509], [7.638, 4.477, 6.144], [7.578, 4.609, 10.124], [6.988, 2.107, 9.428], [7.037, 1.801, 5.888], [3.736, 7.984, 8.923], [1.064, 4.952, 16.412], [9.989, 10.105, 9.714], [4.227, 7.091, 6.516], [0.634, 2.072, 6.696], [2.06, 8.692, 6.998], [6.413, 8.708, 14.692], [3.85, 3.002, 14.668], [4.544, 6.384, 10.858], [3.468, 0.616, 12.112], [10.174, 4.499, 10.683], [0.602, 10.432, 10.796], [10.15, 5.696, 7.128], [7.796, 8.294, 13.838], [1.544, 3.213, 7.434], [5.978, 0.838, 9.275], [6.539, 0.26, 5.511], [0.088, 8.867, 8.83], [5.784, 6.479, 8.493], [7.687, 3.846, 7.642], [4.573, 2.698, 7.753], [7.734, 8.232, 10.815], [5.054, 7.302, 9.661], [0.469, 8.68, 7.248], [9.09, 5.178, 6.003], [6.279, 8.269, 10.081], [5.279, 3.87, 8.668], [5.181, 2.651, 12.274], [10.352, 9.984, 6.472], [3.668, 4.749, 12.735], [5.44, 10.071, 14.688], [9.738, 0.863, 8.603], [10.222, 10.063, 14.482], [5.798, 6.813, 6.886], [8.987, 5.438, 10.084], [4.536, 1.378, 8.709], [9.944, 0.983, 7.002], [3.575, 8.362, 7.334], [8.809, 9.583, 13.807], [6.461, 5.6, 6.057], [0.218, 6.385, 16.469], [6.073, 9.755, 6.727], [3.949, 9.494, 14.64], [9.519, 5.755, 8.621], [6.605, 8.215, 6.575], [3.15, 3.108, 7.093], [6.627, 10.364, 8.143], [1.504, 2.949, 9.021], [10.481, 7.232, 6.731], [4.599, 1.246, 22.08], [2.886, 2.464, 20.061], [1.097, 7.967, 23.47], [1.094, 9.221, 21.887], [6.647, 3.184, 16.617], [6.345, 5.382, 22.369], [9.618, 7.894, 20.121], [1.099, 6.496, 22.082], [6.345, 4.008, 23.84], [8.093, 9.223, 21.887], [9.846, 5.384, 22.37], [4.598, 2.715, 23.471], [4.841, 10.477, 18.26], [0.913, 9.109, 19.832], [0.76, 8.438, 16.598], [5.8, 6.028, 16.462], [8.096, 6.498, 22.08], [6.405, 10.218, 20.366], [9.853, 10.269, 16.046], [1.1, 3.97, 21.89], [9.456, 8.223, 17.677], [1.168, 9.908, 17.997], [1.083, 3.481, 19.648], [9.91, 6.472, 18.664], [2.876, 6.257, 18.234], [2.848, 1.568, 23.897], [2.846, 4.009, 23.848], [4.393, 7.382, 19.02], [6.183, 1.45, 17.696], [9.842, 1.569, 23.897], [2.848, 6.819, 23.898], [5.796, 4.507, 14.311], [2.659, 7.705, 16.759], [4.85, 4.015, 16.286], [6.315, 5.238, 20.217], [6.346, 9.259, 23.845], [8.097, 1.251, 22.071], [4.596, 6.498, 22.078], [0.974, 4.92, 18.134], [9.844, 0.133, 22.37], [4.458, 3.591, 19.778], [6.345, 6.817, 23.896], [9.846, 6.819, 23.896], [4.602, 9.222, 21.885], [4.594, 3.97, 21.889], [2.846, 0.133, 22.37], [1.323, 7.328, 18.999], [9.589, 2.727, 19.515], [1.095, 1.246, 22.087], [6.168, 6.307, 18.44], [4.598, 7.967, 23.469], [6.851, 8.164, 18.724], [2.847, 9.26, 23.838], [8.096, 2.717, 23.466], [4.743, 9.237, 19.73], [2.728, 5.132, 16.342], [8.096, 3.975, 21.884], [6.351, 1.566, 23.894], [8.095, 7.968, 23.471], [9.845, 4.011, 23.841], [6.349, 0.13, 22.369], [2.845, 9.95, 20.174], [6.412, 2.69, 19.465], [8.07, 3.91, 19.792], [8.177, 9.378, 19.726], [9.905, 10.468, 20.172], [1.096, 2.719, 23.474], [8.113, 5.403, 18.217], [2.847, 5.381, 22.374], [9.841, 9.26, 23.842], [4.546, 4.931, 18.234], [2.823, 5.078, 20.113], [5.849, 0.401, 13.364], [3.982, 7.249, 14.917], [1.578, 2.886, 11.6], [2.837, 0.974, 18.234], [9.828, 5.157, 20.259], [2.196, 9.447, 12.938], [7.273, 8.153, 12.345], [8.348, 7.088, 14.693], [7.785, 9.198, 16.552], [0.429, 3.9, 15.434], [1.582, 2.645, 13.867], [2.303, 1.166, 10.322], [9.986, 1.12, 17.877], [7.775, 5.132, 15.505], [7.853, 0.292, 18.195], [4.379, 2.54, 17.684]]}, "structure_after_r2SCAN": {"cell_angstrom": [10.5, 10.5, 29.0], "elements": "O O O O O O O O O O Si O O Si O Si O Si Si Si O O Si O Si Si O O O O O O O O O Si Si Si Si O O O O Si Si Si Si O O O O O O Si O Si Si Si O Si Si O O O Si O O O O O O O O O Hf O O Hf O O O O Hf Hf O Hf Hf O O O O O O O Hf Hf Hf O O O Hf O O O O Hf O O O O O Hf Hf O O O O Hf O O O Hf Hf O O Hf Hf O O O Hf O Hf O O Hf Hf O Hf O Hf O O O O Ca O Ca O Ca O O Ca O Ca Ca Ca Ca O O", "tags": "1111110101100110011011001100011111101000000011001010110101000101010000002122121222221111211211111221122111122212122222112121221122222111112122111111111111111111", "positions_angstrom": [[0.498, 0.314, 13.829], [2.823, 6.986, 12.758], [8.547, 9.506, 10.34], [2.192, 5.193, 10.665], [0.681, 8.389, 14.663], [1.079, 1.947, 18.134], [4.453, 9.65, 6.864], [5.991, 0.004, 15.967], [8.537, 1.467, 6.416], [8.694, 6.877, 10.695], [3.27, 5.824, 11.759], [7.376, 3.233, 5.102], [0.946, 4.693, 7.104], [4.617, 3.431, 13.448], [5.685, 0.287, 10.744], [6.876, 3.673, 9.026], [5.668, 2.308, 6.628], [4.96, 0.754, 12.139], [1.208, 3.897, 10.527], [7.638, 4.477, 6.144], [7.587, 4.605, 10.121], [6.977, 2.108, 9.442], [7.037, 1.801, 5.888], [3.736, 7.984, 8.923], [0.945, 4.528, 16.469], [9.959, 10.094, 9.714], [4.227, 7.091, 6.516], [0.634, 2.072, 6.696], [2.06, 8.692, 6.998], [6.282, 8.348, 14.684], [3.673, 2.748, 14.609], [4.527, 6.354, 10.851], [3.42, 0.324, 12.058], [10.179, 4.47, 10.679], [0.543, 10.436, 10.808], [10.15, 5.696, 7.128], [7.677, 7.954, 13.836], [1.544, 3.213, 7.434], [5.978, 0.838, 9.275], [6.539, 0.26, 5.511], [0.088, 8.867, 8.83], [5.784, 6.479, 8.493], [7.687, 3.846, 7.642], [4.573, 2.698, 7.753], [7.718, 8.189, 10.812], [5.041, 7.282, 9.666], [0.469, 8.68, 7.248], [9.09, 5.178, 6.003], [6.271, 8.246, 10.068], [5.279, 3.87, 8.668], [5.104, 2.376, 12.302], [10.352, 9.984, 6.472], [3.782, 4.588, 12.68], [5.357, 9.745, 14.69], [9.738, 0.863, 8.603], [10.149, 9.694, 14.569], [5.798, 6.813, 6.886], [9.002, 5.424, 10.086], [4.536, 1.378, 8.709], [9.944, 0.983, 7.002], [3.575, 8.362, 7.334], [8.707, 9.226, 13.95], [6.461, 5.6, 6.057], [0.111, 5.965, 16.496], [6.073, 9.755, 6.727], [3.849, 9.215, 14.692], [9.519, 5.755, 8.621], [6.605, 8.215, 6.575], [3.15, 3.108, 7.093], [6.627, 10.364, 8.143], [1.504, 2.949, 9.021], [10.481, 7.232, 6.731], [4.464, 0.749, 22.141], [2.758, 2.016, 20.109], [0.962, 7.47, 23.531], [0.959, 8.724, 21.948], [6.515, 2.779, 16.69], [6.211, 4.885, 22.43], [9.475, 7.43, 20.155], [0.964, 5.998, 22.143], [6.21, 3.51, 23.901], [7.958, 8.726, 21.948], [9.711, 4.887, 22.431], [4.464, 2.218, 23.532], [4.714, 10.038, 18.305], [0.788, 8.639, 19.9], [0.648, 8.015, 16.652], [5.659, 5.625, 16.523], [7.961, 6.001, 22.14], [6.268, 9.751, 20.423], [9.795, 9.878, 16.133], [0.965, 3.472, 21.951], [9.322, 7.777, 17.697], [1.047, 9.448, 18.08], [0.944, 3.051, 19.71], [9.774, 6.026, 18.71], [2.757, 5.82, 18.289], [2.713, 1.071, 23.958], [2.711, 3.512, 23.909], [4.268, 6.931, 19.081], [6.047, 1.034, 17.745], [9.707, 1.072, 23.958], [2.714, 6.322, 23.958], [5.737, 4.11, 14.386], [2.548, 7.288, 16.814], [4.72, 3.606, 16.329], [6.182, 4.782, 20.28], [6.211, 8.762, 23.906], [7.962, 0.754, 22.132], [4.462, 6.0, 22.139], [0.814, 4.476, 18.174], [9.709, -0.364, 22.431], [4.322, 3.146, 19.837], [6.21, 6.319, 23.958], [9.712, 6.322, 23.957], [4.468, 8.725, 21.946], [4.459, 3.473, 21.95], [2.711, -0.364, 22.431], [1.196, 6.867, 19.058], [9.447, 2.275, 19.595], [0.961, 0.748, 22.148], [6.044, 5.859, 18.498], [4.463, 7.47, 23.53], [6.72, 7.718, 18.757], [2.712, 8.763, 23.9], [7.962, 2.22, 23.527], [4.61, 8.793, 19.773], [2.604, 4.698, 16.419], [7.962, 3.478, 21.945], [6.216, 1.069, 23.955], [7.961, 7.47, 23.532], [9.71, 3.513, 23.902], [6.214, -0.367, 22.43], [2.718, 9.493, 20.235], [6.269, 2.25, 19.518], [7.939, 3.462, 19.85], [8.031, 8.92, 19.778], [9.77, 9.993, 20.226], [0.962, 2.222, 23.535], [7.979, 4.956, 18.271], [2.712, 4.884, 22.435], [9.707, 8.763, 23.903], [4.427, 4.485, 18.289], [2.684, 4.614, 20.158], [5.753, 0.07, 13.355], [3.906, 6.949, 14.994], [1.527, 2.792, 11.613], [2.7, 0.539, 18.286], [9.7, 4.699, 20.311], [2.16, 9.194, 13.02], [7.201, 8.025, 12.317], [8.172, 6.66, 14.583], [7.691, 8.816, 16.575], [0.318, 3.492, 15.469], [1.415, 2.328, 13.865], [2.276, 1.093, 10.34], [9.86, 0.654, 18.009], [7.647, 4.73, 15.532], [7.708, -0.147, 18.247], [4.234, 2.102, 17.681]]}, "run_times": ["melt and quench of 2 cells with the learned potential PET-MAD, 64 runs (160 atoms): 2,224 to 5,007 s each on 4 vCPUs (AMD EPYC, Intel Xeon).", "r²SCAN relaxation, 128 runs (160 atoms): 94 to 841 s each on 16 vCPUs (AMD EPYC, Intel Xeon).", "HSE06 single point, 4 runs (160 atoms): 440 to 697 s each on 16 vCPUs (AMD EPYC, Intel Xeon)."]}